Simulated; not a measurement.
{"formula": "SrHfF6", "space_group": "P2_1/c", "property": "phonon spectrum", "method": {"name": "harmonic phonons by finite displacements in r²SCAN", "program": "The DFT code for the forces and phonopy 4.13 for the interpolation, with our own scripts for the force constants and sums", "known_error": "In our tests of r²SCAN on insulators without moments, the highest optical frequency at Γ, without any longitudinal shift, was typically 1.3% from the measured one (91 crystals) and the entropy at 298 K 1.2% (62), with nine in ten within about 6 and 4%, but one soft polar mode was 30% too low."}, "notes": ["The force constants are from frozen waves at 8 distinct wavevectors, on a superlattice that is at least 11 Å across.", "The LO–TO splitting is from Born charges and ε∞ found by perturbation theory with r²SCAN.", "The sums over the modes are given whether or not the crystal survives to each temperature, and leave out anharmonicity and thermal expansion.", "An instability between the calculated wavevectors could be missed, as could a weak one to a uniform strain.", "The Debye temperature is that of a Debye spectrum with the same mean frequency, and can lie far from the usual one, which rests on the sound waves.", "The dispersion's lines are in the reciprocal axes of the conventional cell, and run from Γ up to the wave that doubles the primitive cell. A point with * is interpolated, which is least sure for the lowest branches, and can make a real mode imaginary. At ζ = 0 the longitudinal modes have their shift for that direction. Only the lowest and the highest modes are listed, and … stands for the rest.", "Wavevectors q are in the reciprocal axes of the conventional cell.", "The values leave out spin–orbit coupling.", "The remaining notes are on the crystal's structure and ground state.", "A real form can lie above another if it is made at high pressure or temperature. DFT can also misrank two forms, as r²SCAN puts rutile above anatase, and hcp Co above bcc.", "The gap of a halide in r²SCAN is typically 25 to 35% too narrow, by our tests."], "structure": {"cell": {"a": 5.983, "b": 6.031, "c": 14.378, "beta": 99.05}, "sites": [["Sr", "4e", 0.1498, 0.0975, 0.1384], ["Hf", "4e", 0.3248, 0.1363, 0.4021], ["F", "4e", 0.1031, 0.6041, 0.911], ["F", "4e", 0.1079, 0.2115, 0.7935], ["F", "4e", 0.1347, 0.1383, 0.9619], ["F", "4e", 0.405, 0.4988, 0.7836], ["F", "4e", 0.4127, 0.1067, 0.5534], ["F", "4e", 0.4281, 0.644, 0.5916]], "relaxed_in": "r²SCAN", "starting_structure": "a measured one from the Crystallography Open Database"}, "values": {"has_imaginary_modes": false, "highest_frequency_cm-1": 618, "optical_frequencies_at_gamma_cm-1": [31, 35, 43, 44, 49, 51, 57, 57, 64, 69, 74, 79, 80, 82, 85, 90, 90, 90, 101, 105, 113, 116, 118, 121, 121, 125, 132, 134, 136, 138, 140, 144, 151, 160, 168, 174, 179, 187, 191, 193, 197, 200, 201, 205, 208, 208, 212, 213, 214, 221, 223, 224, 236, 256, 260, 263, 264, 289, 308, 313, 321, 321, 336, 340, 356, 372, 374, 383, 391, 396, 399, 419, 427, 430, 431, 450, 456, 457, 479, 484, 493, 496, 498, 511, 514, 514, 516, 519, 533, 608, 608, 608, 609], "frequencies_at_zone_boundary_cm-1": {"q = (0, 0, 1/2)": [20, 20, 21, 21, 43, 43, 50, 50, 58, 58, 59, 59, 70, 70, 73, 73, 82, 82, 88, 88, 96, 96, 108, 108, 115, 115, 124, 124, 127, 127, 137, 137, 138, 138, 148, 148, 176, 176, 182, 182, 185, 185, 195, 195, 199, 199, 208, 208, 211, 211, 214, 214, 220, 220, 231, 231, 258, 258, 264, 264, 312, 312, 318, 318, 337, 337, 356, 356, 373, 373, 387, 387, 398, 398, 428, 428, 432, 432, 457, 457, 482, 482, 493, 493, 497, 497, 514, 514, 516, 516, 534, 534, 608, 608, 609, 609], "q = (1/2, 1/2, 0)": [28, 28, 48, 48, 48, 48, 57, 57, 70, 70, 72, 72, 78, 78, 86, 86, 88, 88, 91, 91, 99, 99, 108, 108, 112, 112, 122, 122, 134, 134, 134, 134, 140, 140, 153, 153, 161, 161, 173, 173, 182, 182, 192, 192, 201, 201, 210, 210, 212, 212, 218, 218, 224, 224, 229, 229, 234, 234, 287, 287, 297, 297, 314, 314, 330, 330, 348, 348, 372, 372, 389, 389, 396, 396, 422, 422, 430, 430, 452, 452, 460, 460, 474, 474, 513, 513, 516, 516, 526, 526, 528, 528, 608, 608, 617, 617], "q = (1/2, 1/2, 1/2)": [28, 28, 42, 42, 51, 51, 61, 61, 68, 68, 72, 72, 73, 73, 85, 85, 85, 85, 94, 94, 98, 98, 112, 112, 116, 116, 125, 125, 126, 126, 136, 136, 149, 149, 151, 151, 161, 161, 163, 163, 187, 187, 191, 191, 203, 203, 206, 206, 215, 215, 217, 217, 224, 224, 226, 226, 238, 238, 285, 285, 301, 301, 312, 312, 330, 330, 348, 348, 371, 371, 390, 390, 395, 395, 423, 423, 430, 430, 452, 452, 459, 459, 474, 474, 514, 514, 515, 515, 526, 526, 528, 528, 608, 608, 617, 617], "q = (1/2, 0, 1/2)": [40, 40, 56, 56, 58, 58, 62, 62, 65, 65, 76, 76, 79, 79, 87, 87, 94, 94, 102, 102, 107, 107, 113, 113, 118, 118, 124, 124, 132, 132, 136, 136, 141, 141, 148, 148, 159, 159, 174, 174, 177, 177, 183, 183, 200, 200, 205, 205, 216, 216, 218, 218, 222, 222, 230, 230, 252, 252, 265, 265, 292, 292, 316, 316, 333, 333, 346, 346, 379, 379, 389, 389, 396, 396, 423, 423, 430, 430, 450, 450, 459, 459, 477, 477, 492, 492, 505, 505, 549, 549, 576, 576, 606, 606, 606, 606], "q = (0, 1/2, 0)": [40, 40, 52, 52, 59, 59, 61, 61, 63, 63, 75, 75, 81, 81, 86, 86, 94, 94, 99, 99, 105, 105, 114, 114, 118, 118, 126, 126, 133, 133, 135, 135, 142, 142, 151, 151, 158, 158, 175, 175, 177, 177, 186, 186, 197, 197, 205, 205, 218, 218, 219, 219, 223, 223, 226, 226, 254, 254, 265, 265, 293, 293, 310, 310, 335, 335, 348, 348, 378, 378, 389, 389, 397, 397, 424, 424, 430, 430, 451, 451, 458, 458, 475, 475, 493, 493, 506, 506, 548, 548, 578, 578, 605, 605, 607, 607], "q = (0, 1/2, 1/2)": [40, 40, 54, 54, 56, 56, 64, 64, 64, 64, 77, 77, 78, 78, 89, 89, 96, 96, 99, 99, 102, 102, 113, 113, 115, 115, 129, 129, 129, 129, 135, 135, 136, 136, 147, 147, 169, 169, 177, 177, 179, 179, 183, 183, 195, 195, 208, 208, 215, 215, 217, 217, 224, 224, 226, 226, 255, 255, 265, 265, 292, 292, 312, 312, 334, 334, 348, 348, 379, 379, 390, 390, 395, 395, 424, 424, 430, 430, 451, 451, 458, 458, 475, 475, 493, 493, 506, 506, 548, 548, 578, 578, 605, 605, 607, 607], "q = (1/2, 0, 0)": [41, 42, 50, 53, 57, 60, 60, 64, 66, 73, 76, 77, 79, 79, 82, 92, 94, 99, 99, 101, 103, 104, 112, 115, 118, 119, 124, 129, 130, 130, 131, 134, 138, 138, 142, 145, 165, 170, 174, 175, 179, 179, 180, 189, 191, 203, 205, 211, 211, 214, 216, 221, 221, 223, 225, 232, 250, 258, 265, 266, 284, 306, 307, 321, 333, 333, 339, 354, 374, 383, 386, 392, 393, 400, 423, 423, 429, 431, 444, 455, 459, 460, 474, 479, 491, 492, 506, 506, 547, 552, 574, 579, 605, 606, 607, 607]}, "dispersion_cm-1": {"(ζ, 0, 0)": {"ζ = 0": [0, 0, 0, 31, 36, 43, 44, 49, 51, 57, 57, 64, 69, 74, 79, 80, 82, "…", 587, 607, 608, 609, 609], "ζ = 1/4*": [28, 30, 36, 49, 51, 52, 55, 61, 62, 65, 67, 69, 70, 73, 82, "…", 584, 606, 607, 607, 608], "ζ = 1/2": [41, 42, 50, 53, 57, 60, 60, 64, 66, 73, 76, 77, 79, 79, 82, "…", 579, 605, 606, 607, 607]}, "(0, ζ, 0)": {"ζ = 0": [0, 0, 0, 31, 35, 43, 44, 49, 51, 57, 57, 64, 69, 74, 79, 80, 82, "…", 588, 607, 608, 608, 609], "ζ = 1/4*": [24, 30, 36, 49, 51, 52, 55, 59, 62, 65, 66, 67, 69, 77, 79, "…", 586, 606, 607, 607, 607], "ζ = 1/2": [40, 40, 52, 52, 59, 59, 61, 61, 63, 63, 75, 75, 81, 81, 86, 86, 94, 94, 99, 99, 105, 105, 114, 114, 118, 118, 126, 126, 133, 133, "…", 506, 506, 548, 548, 578, 578, 605, 605, 607, 607]}, "(0, 0, ζ)": {"ζ = 0": [0, 0, 0, 31, 36, 43, 44, 49, 51, 57, 57, 64, 69, 74, 79, 80, 82, "…", 534, 607, 608, 608, 609], "ζ = 1/4*": [10, 11, 28, 29, 31, 43, 44, 51, 52, 57, 58, 64, 70, 73, 76, "…", 534, 607, 608, 608, 609], "ζ = 1/2": [20, 20, 21, 21, 43, 43, 50, 50, 58, 58, 59, 59, 70, 70, 73, 73, 82, 82, 88, 88, 96, 96, 109, 109, 115, 115, 124, 124, 127, 127, "…", 514, 514, 516, 516, 534, 534, 607, 607, 609, 609]}}, "density_of_states": {"bin_width_cm-1": 40, "percent_of_modes": [2, 12, 12, 11, 9, 12, 3, 4, 4, 6, 5, 6, 5, 3, 1, 4]}, "mean_frequency_cm-1": 255, "mean_frequency_by_element_cm-1": {"Sr": 138, "Hf": 168, "F": 288}, "debye_temperature_of_the_mean_frequency_K": 488, "widest_gap_cm-1": 14, "branch_groups": [{"branches": 68, "range_cm-1": [0, 358], "kinetic_energy_percent": {"F": 67, "Sr": 17, "Hf": 16}}, {"branches": 6, "range_cm-1": [371, 406], "kinetic_energy_percent": {"F": 97}}, {"branches": 18, "range_cm-1": [419, 588], "kinetic_energy_percent": {"F": 93}}, {"branches": 4, "range_cm-1": [602, 618], "kinetic_energy_percent": {"F": 99}}], "zero_point_energy_meV_per_atom": 47.3, "vibrational_free_energy_meV_per_atom": {"50 K": 47, "100 K": 43, "200 K": 28, "298 K": 3, "600 K": -113, "1000 K": -324}, "vibrational_entropy_J_per_K_mol_atoms": {"50 K": 3.5, "100 K": 9.7, "200 K": 20.2, "298 K": 28.2, "600 K": 44.2, "1000 K": 56.6}, "isochoric_heat_capacity_J_per_K_mol_atoms": {"50 K": 6.0, "100 K": 11.9, "200 K": 18.5, "298 K": 21.3, "600 K": 23.9, "1000 K": 24.6}, "isochoric_specific_heat_at_298_K_J_per_g_K": 0.449, "mean_on_site_force_constant_N_per_m": {"Sr": 124, "Hf": 505, "F": 125}, "rms_displacement_along_one_axis_at_298_K_Å": {"Sr": 0.108, "Hf": 0.095, "F": 0.152}, "rms_displacement_along_one_axis_at_0_K_Å": {"Sr": 0.043, "Hf": 0.033, "F": 0.071}, "rms_displacement_by_axis_at_298_K_Å": {"Sr": {"a": 0.117, "b": 0.115, "c": 0.094}, "Hf": {"a": 0.099, "b": 0.099, "c": 0.088}, "F": {"a": 0.162, "b": 0.165, "c": 0.13}}}, "ground_state": {"method": "r²SCAN", "program": "dft", "energy_above_hull_meV_per_atom": 15, "magnetic_order": "none"}, "notes_on_the_results": {"notes": ["The optical frequencies at Γ are without the shift of the longitudinal modes, which takes none above the highest.", "The zone's boundary is listed only where a wave doubles the cell. The softest mode there has 47% of its kinetic energy on Hf, 30% on F and 23% on Sr, and moves the atoms mostly along a. F moves furthest.", "The remaining notes are on the crystal's structure and ground state.", "The crystal lies 15 meV per atom above another structure of this formula, one from OQMD in space group Cmme."]}, "run_times": {"this_property": ["r²SCAN single point, 217 runs: from 16 s (32 atoms, 32 k-points) to 53 s (64 atoms, 16 k-points) on 16 vCPUs, summing to 1.8 h.", "r²SCAN DFPT permittivity and Born charges with their ground state (32 atoms, 24 k-points, further k-points of its own for the field's response): 32 s on 16 vCPUs (AMD EPYC).", "phonopy, phonon spectrum and thermal properties from given force constants (32 atoms): 9 s on 4 vCPUs (AMD EPYC).", "phonopy, phonon density of states from given force constants (32 atoms): 4 s on 4 vCPUs (AMD EPYC).", "phonopy, phonon dispersion from given force constants (32 atoms): 2 s on 4 vCPUs (AMD EPYC).", "Together these used 29 vCPU-hours."]}}